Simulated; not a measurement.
{"property": "capture of carriers at a defect's level", "host": "bixbyite In₂O₃", "formula": "In2O3", "space_group": "Ia-3", "defect": "Zn on a site of In next to an interstitial F", "symbol": "Zn_In–F_i", "level": "(+1/0)", "lies_on": "site 1 of In's 2 kinds (6 O at a mean 2.18 Å in the crystal)", "method": "Every value is calculated by DFT, and not measured, in our plane-wave PAW DFT code. Each is under its method's name: the screened hybrid HSE06; DD-r²SCAN, which is r²SCAN with a share of 1/ε∞ = 0.232 of unscreened exact exchange; the middle-range hybrid HISS; or plain r²SCAN, whose gap is too narrow. The cell has 160 sites, on r²SCAN's lattice, with one mean-value k-point and smooth cutoffs centred on 510 eV (HSE06 and HISS) and 570 eV (DD-r²SCAN and r²SCAN). Each charge's start came from a search of many sites, shapes and spins in r²SCAN and HSE06, on an earlier build. HSE06 relaxed those starts. To find two states that a downhill path joins, one charge's structure is then given the other charge and relaxed. Each method relaxed both states at those spins, and followed each along the line through the minima, with closed shells kept unpolarised. Lower electronic states were searched for at both minima's structures, and not at the other points. The points take a looser SCF tolerance than the default, which moved a test's energy by under 0.2 meV. Where the carrier leaves its orbital on the defect, the difference of the two curves is extended as a straight line. Levels have Kumagai and Oba's correction (Phys. Rev. B 89, 195205), and count from that method's own band edges. The ions beyond the cell are added, as a second vibration that a point charge displaces, to the relaxation energies, Huang–Rhys factors, light, barriers and cross-sections. Cross-sections follow Alkauskas, Yan and Van de Walle (Phys. Rev. B 90, 075202), on each method's anharmonic curves. All take HSE06's electron–phonon coupling with the bands within 26 meV of the edge, uncorrected for the cell's charge, and a point charge's Sommerfeld factor at HSE06's harmonic mean mass. That analysis is by our own code. There is no spin–orbit coupling, dispersion term, vibrational entropy or narrowing of the gap by vibrations.", "lab_check": {"result": "This kind missed most of the marks that were set before it was compared with measurements. Only its levels passed. The figures are HSE06's, mostly for Si, Ge and GaN, and no gate oxide or silicon nitride was checked.", "levels": "Passed in HSE06 and DD-r²SCAN, and missed in the other two. 55 of 57 were found, and missed by 0.13 eV on average (10% of the gap), and by up to 0.67. DD-r²SCAN's missed by 0.13, HISS's by 0.18 and r²SCAN's by 0.28. Differences within a host missed by 0.14 eV, which is 90% of their mean size, though those over 0.2 eV had the right sign in 93% of pairs. The only three in oxides (Ga₂O₃ and ZnO) were all about 0.4 eV too shallow (34 to 71% of their depth). HSE06's gaps of GaN and AlN are 8% too narrow, and the other hybrids' 5 to 16% too wide. Oxides' gaps may be further off.", "relaxation_energies": "Missed. 20 were too large by 0.17 eV on average (53% of the measured mean), as an offset and not a factor, and the other hybrids' were larger still. In GaN about 0.07 eV of that comes from how the measured ones are defined. Changes within a host were good to 28%, and those over 0.1 eV had the right sign in 96% of pairs. Ten phonon energies were 37% too low, largely as they leave out the ions beyond the cell.", "light": "Missed. All 16 energies were too low, by 0.45 eV on average (17%; DD-r²SCAN's missed by 12% and HISS's by 11%) and by up to 1.3 in ZnO, though changes over 0.2 eV within a host all had the right sign. Ten widths in GaN were within 11% on average, but their order was unreliable.", "cross_sections": "Missed badly. 30 of 44 got a value. The 16 that release under three times their relaxation energy were off by a median factor of 10, and by up to 10⁵. The other 14 were off by a median factor of about 6,000, and by up to 10¹⁰ or more, nearly all too low, as were all 7 at attractive centres.", "barriers": "Missed. The cross-sections' own had a value for only 11, which missed by 0.02 eV on average, or as much as their size. Of the 16 classical barriers on the curves, 8 were under 0.1 eV, and the rest were 0.12 to 2.3 eV. So a high barrier or a small cross-section here doesn't show that the real capture is slow."}, "known_error": "A random sample, of 69 levels of 25 defects, was repeated in HSE06 in a cell about twice as large, at one k-point. In gaps over 2 eV the levels moved by 0.3% of the gap on average, the relaxation energies by 1.5% of their mean and the barriers by 5% of theirs. In narrower gaps those were 1.3%, 7% and 27%, the last mostly in a few cases. Cross-sections typically moved under twofold, but at worst by over 10⁵ (in Ge). By the later, fuller set of those repeats, about one in nine distances between the minima, and one in seven Huang–Rhys factors, moved by 10% or more. Searching 26 crossings in all coordinates changed their barriers by about 20% of their mean, and lowered 5 by over 0.1 eV. In a small cell, VASP's HSE06 repeated 172 sums of the two relaxation energies to 0.3% of their mean in the wider gaps, and to 0.5% in the narrower. In one more it ended in another electronic state, and was 55% higher. A barrier that rests on an extended curve is rough. Searching 61 defects again, with three times the random moves, found a lower state at 7 of their 183 stable charges (4%).", "definitions": "Q is the mass-weighted distance along the straight line from the higher charge's minimum (x = 0) to the lower's (x = 1). A charge's relaxation energy is its energy at the other's structure above its own minimum. Its phonon energy is from the cell's curvature along Q about that minimum, and its Huang–Rhys factor counts the phonons in its relaxation. A barrier on the curves is the least classical energy at which the two states meet, with the carrier at its band's edge. Tunnelling or a crossing off the line can make a real activation energy far lower, and a repulsive centre's field adds to it. Marcus's is (released − λ)²/4λ, for the mean relaxation energy λ, where the two are within twofold. A capture is inverted if it releases more than the final charge's relaxation energy. Light's energies are vertical ones, between the level and that band's edge. They're given where they lie in the gap and both charges keep the carrier on the defect, and don't show that it glows. A width is at half height, for a Gaussian. It takes one vibration along the line for all those in the cell, and so is narrower than they would give wherever soft and stiff ones both take part. A cross-section is for direct capture by many phonons alone, into one final structure, and is the coefficient over √(3kT/m), with the density-of-states mass. It leaves out capture through excited or hydrogen-like states, other vibrations, Auger capture and light, so a real one can be far larger. The carrier is taken to be in its band, though many oxides trap holes by themselves. A host's atom between the sites, with an empty site beside it, has sometimes just swung aside by about 1 Å, with its bonds whole. A small v is a vacancy.", "notes_with_values_in_HSE06_unless_they_name_another_method": ["In this host HSE06 traps a hole with no defect, about 0.12 eV from its band's edge. So a defect binds one only by as much as its level is deeper than that.", "Some of these results are doubtful; see the notes after them."], "band_gap_eV": {"HSE06": 2.6, "DD-r²SCAN": 3.52, "HISS": 3.55, "r²SCAN": 1.67}, "level_above_valence_band_eV": {"HSE06": 0.82, "DD-r²SCAN": 1.43, "HISS": 1.43, "r²SCAN": 0.09}, "distance_between_the_minima_u½Å": {"HSE06": 8.04, "DD-r²SCAN": 7.86, "HISS": 7.88, "r²SCAN": 9.59}, "longest_move_of_an_atom_Å": {"HSE06": 1.5, "DD-r²SCAN": 1.46, "HISS": 1.46, "r²SCAN": 1.6}, "part_of_each_relaxation_energy_from_ions_beyond_the_cell_eV": 0.22, "states": [{"charge": 1, "net_spin_μB": 3, "structure_in_HSE06": "One O lies between the sites, with 1 Zn at 2.13 Å, 3 O at 2.15 to 2.57 Å, 1 F at 2.42 Å and 2 In at 2.62 to 2.63 Å. One Zn lies 0.47 Å from a 6-fold site of In, with 4 O at 1.97 to 2.13 Å. One F lies on a 4-fold site of O, with 3 In at 2.18 to 2.36 Å, 3 O at 2.42 to 2.69 Å and 1 Zn at 2.70 Å.", "relaxation_is_a_rough_one_from_an_extended_curve_in": "HSE06 and r²SCAN", "relaxation_energy_eV": {"HSE06": 1.12, "DD-r²SCAN": 1.38, "HISS": 1.61, "r²SCAN": 0.4}, "phonon_energy_meV": {"HSE06": 24, "DD-r²SCAN": 30, "HISS": 32, "r²SCAN": 20}, "Huang_Rhys_factor": {"HSE06": 40.0, "DD-r²SCAN": 42.0, "HISS": 46.0, "r²SCAN": 12.0}}, {"charge": 0, "net_spin_μB": 2, "structure_in_HSE06": "One O lies between the sites, with 1 Zn at 1.94 Å, 2 O at 2.09 to 2.22 Å, 2 In at 2.37 to 2.71 Å and 1 F at 2.50 Å. One Zn lies 0.39 Å from a 6-fold site of In, with 5 O at 1.94 to 2.38 Å. One F lies between the sites, with 2 In at 2.09 to 2.10 Å and 2 O at 2.50 to 2.67 Å. A 4-fold site of O is empty, 1.42 Å from the O, 2.45 Å from the Zn and 1.12 Å from the F.", "relaxation_energy_eV": {"HSE06": 0.57, "DD-r²SCAN": 0.69, "HISS": 0.81, "r²SCAN": 0.78}, "phonon_energy_meV": {"HSE06": 31, "DD-r²SCAN": 30, "HISS": 30, "r²SCAN": 29}, "Huang_Rhys_factor": {"HSE06": 14.0, "DD-r²SCAN": 19.0, "HISS": 23.0, "r²SCAN": 23.0}}], "electron_capture": {"reaction": "Zn_In–F_i(+1) + e⁻ → Zn_In–F_i(0)", "centre": "attractive", "energy_released_eV": {"HSE06": 1.78, "DD-r²SCAN": 2.09, "HISS": 2.12, "r²SCAN": 1.58}, "barrier_rests_on_an_extended_curve_in": "HSE06 and r²SCAN", "barrier_on_the_curves_eV": {"r²SCAN": "0.2 to 0.4, by where the extension begins"}, "Marcus's_barrier_eV": {"HSE06": 0.26, "DD-r²SCAN": 0.27, "HISS": 0.17, "r²SCAN": 0.41}, "emitted_light_eV": {"HSE06": 1.21, "DD-r²SCAN": 1.4, "HISS": 1.31, "r²SCAN": 0.8}, "its_width_at_0_K_eV": {"HSE06": 0.37, "DD-r²SCAN": 0.34, "HISS": 0.34, "r²SCAN": 0.39}, "absorbed_light_that_frees_the_carrier_eV": {"DD-r²SCAN": 3.47}, "doubts_on_the_cross_section": "In HSE06 the capture releases over three times its relaxation energy, where one vibration gives far too little, and other routes usually take over. In HISS the curves cross close to the minimum at which the coupling was taken, where a coupling that is linear in the move vanishes, so the cross-section may be off tenfold or more, mostly by being too small. An attractive centre often captures much faster through its hydrogen-like states.", "direct_multiphonon_cross_section_at_300_K_cm²": {"HSE06": 5.7e-21, "DD-r²SCAN": 1.2e-24, "HISS": 5.1e-24}, "its_range_among_the_hybrids_in_decades": 3.7, "in_HSE06": {"coupling_eV_per_u½Å": 0.018, "coupling_taken_at": "Zn_In–F_i(+1)", "Sommerfeld_factor_at_300_K": 7.3, "coefficient_at_300_K_cm³_per_s": 1.4e-13, "cross_section_cm²": {"150 K": 6.2e-22, "450 K": 4.6e-20}, "its_activation_energy_near_300_K_eV": 0.12}}, "hole_capture": {"reaction": "Zn_In–F_i(0) + h⁺ → Zn_In–F_i(+1)", "centre": "neutral", "energy_released_eV": {"HSE06": 0.82, "DD-r²SCAN": 1.43, "HISS": 1.43, "r²SCAN": 0.09}, "barrier_rests_on_an_extended_curve_in": "HSE06, DD-r²SCAN, HISS and r²SCAN", "barrier_on_the_curves_eV": {"HSE06": 0.08, "DD-r²SCAN": 0.0, "HISS": 0.05}, "Marcus's_barrier_eV": {"HSE06": 0.0, "DD-r²SCAN": 0.04, "HISS": 0.01, "r²SCAN": 0.11}, "absorbed_light_that_frees_the_carrier_eV": {"HSE06": 1.39, "DD-r²SCAN": 2.12, "HISS": 2.24, "r²SCAN": 0.87}, "doubts_on_the_cross_section": "A value over 8.5e-15 cm² passes what s-wave scattering allows at 300 K, so it only shows that the capture is very fast.", "direct_multiphonon_cross_section_at_300_K_cm²": {"HSE06": 9.5e-15, "DD-r²SCAN": 9.4e-14, "HISS": 2.4e-14}, "its_range_among_the_hybrids_in_decades": 1.0, "in_HSE06": {"coupling_eV_per_u½Å": 0.013, "coupling_taken_at": "Zn_In–F_i(+1)", "Sommerfeld_factor_at_300_K": 1.0, "coefficient_at_300_K_cm³_per_s": 5e-08, "cross_section_cm²": {"150 K": 2.6e-15, "450 K": 1.5e-14}, "its_activation_energy_near_300_K_eV": 0.04}}, "agreement_between_methods": {"the_level_lies": {"in the gap's lower half": "HSE06, DD-r²SCAN, HISS and r²SCAN"}, "the_lower_barrier_on_the_curves_is": {"the hole's": "HSE06, DD-r²SCAN and HISS"}, "the_electron's_capture_is": {"inverted": "HSE06, DD-r²SCAN, HISS and r²SCAN"}, "the_hole's_capture_is": {"not inverted": "HSE06, HISS and r²SCAN", "inverted": "DD-r²SCAN"}, "range_of_λ_among_the_hybrids_as_percent_of_its_mean": 36}, "atoms_in_HSE06": {"orbital_that_takes_the_carrier": "By Löwdin's projections at x = 0.5 and one k-point, which can make like atoms differ, it has 42% on O5 (mostly p), 17% on O1 (mostly p), 8% on O4 (mostly p) and 6% on O9 (mostly p), and 3% on the half of the atoms that is furthest from the defect.", "bonds_and_near_distances_that_change_most_Å_from_+1_to_0": ["In3–O1 3.878 → 2.369", "O1–O4 3.32 → 2.22", "O1–O5 2.15 → 3.16", "O5–Zn1 2.626 → 2.117", "In3–F1 2.360 → 2.763", "O4–Zn1 1.991 → 2.383", "O1–Zn1 2.132 → 1.944", "In2–F1 2.204 → 2.091"], "columns": "atom | place at x = 0, in Å from the defect's middle | move to x = 1, in Å | moments at x = 0 and 1, in μB | Bader charges likewise", "nearest_atoms": ["O1 | 0.12 -0.22 1.20 | -0.55 -0.66 -1.23 | 1.40 1.12 | -0.42 -0.58", "Zn1 | -1.03 0.94 -0.17 | 0.25 0.09 0.20 | 0.01 0.01 | 1.36 1.36", "F1 | 0.91 -0.72 -1.03 | 0.77 -0.16 -0.34 | 0.03 0.02 | -0.80 -0.80", "O2 | -2.17 1.99 1.05 | -0.01 -0.01 0.00 | -0.01 0.00 | -1.31 -1.31", "O3 | 0.22 2.01 -1.28 | 0.04 0.02 -0.06 | 0.00 0.00 | -1.30 -1.31", "O4 | -2.03 -0.33 -1.33 | -0.07 -0.03 -0.06 | 0.00 0.27 | -1.30 -1.16", "O5 | 0.67 1.81 1.63 | -0.07 -0.12 -0.14 | 0.62 0.00 | -0.92 -1.31", "O6 | -1.89 -0.93 1.49 | 0.03 -0.05 0.00 | 0.63 0.44 | -0.92 -1.04", "In1 | 1.83 -2.31 0.13 | 0.01 -0.02 -0.01 | 0.00 0.01 | 2.01 2.02", "In2 | 1.49 0.74 -2.58 | 0.04 0.05 -0.05 | 0.00 0.00 | 2.00 2.01", "In3 | -0.79 -1.90 -2.17 | 0.01 0.00 0.04 | 0.00 0.01 | 1.98 1.98", "O7 | 0.59 -0.31 3.72 | -0.01 -0.03 -0.01 | 0.09 0.00 | -1.26 -1.31", "In4 | -0.72 -1.93 2.99 | -0.02 0.00 0.00 | 0.01 0.00 | 1.99 1.98", "In5 | 2.18 0.61 2.61 | -0.08 0.04 -0.02 | 0.01 0.00 | 1.99 1.97", "O8 | 3.36 2.04 1.39 | 0.01 0.01 0.01 | 0.01 0.00 | -1.30 -1.31", "O9 | 0.67 4.37 1.03 | 0.01 0.04 0.00 | 0.04 0.00 | -1.30 -1.32"]}, "curves_in_HSE06": {"columns": "x | Q in u½Å | the cell's energy in eV above its own minimum, of Zn_In–F_i(+1) | of Zn_In–F_i(0). Brackets mark a point that the curve leaves out, as one charge's electrons are changing their state there or before it, and a dash one that wasn't obtained.", "points": ["-0.59 | -4.76 | 2.660 | –", "-0.47 | -3.77 | 1.459 | –", "-0.34 | -2.69 | 0.650 | (1.646)", "-0.19 | -1.50 | 0.177 | 1.053", "0.00 | 0.00 | 0.000 | 0.347", "0.10 | 0.80 | 0.042 | 0.156", "0.20 | 1.61 | 0.155 | 0.076", "0.30 | 2.41 | 0.317 | 0.086", "0.40 | 3.22 | 0.501 | 0.156", "0.50 | 4.02 | 0.670 | 0.248", "0.60 | 4.82 | 0.788 | 0.312", "0.70 | 5.63 | 0.844 | 0.292", "0.80 | 6.43 | 0.852 | 0.181", "0.90 | 7.24 | 0.847 | 0.058", "1.00 | 8.04 | (0.869) | 0.000", "1.17 | 9.37 | (1.154) | 0.259", "1.24 | 9.98 | – | 0.641", "1.33 | 10.72 | – | 1.466", "1.41 | 11.36 | – | 2.684"]}, "host_crystal": {"primitive_cell_Å": ["5.0785 5.0785 5.0785", "5.0785 -5.0785 -5.0785", "-5.0785 5.0785 -5.0785"], "supercell_matrix": [[-1, 1, 0], [-1, -1, -2], [-1, -2, -1]], "nearest_image_Å": 14.4, "means_over_directions_in_r²SCAN": {"optical_permittivity": 4.31, "static_permittivity": 10.5, "mean_longitudinal_optical_phonon_meV": 70}, "masses_of_one_band_and_valley_in_HSE06": {"electron": {"density_of_states": 0.22, "harmonic_mean": 0.22}, "hole": {"density_of_states": 5.0, "harmonic_mean": 4.4}}}, "notes_on_the_results": {"notes_with_values_in_HSE06_unless_they_name_another_method": ["The search for starts, in HSE06 or r²SCAN, met a state well under its own lowest Zn_In–F_i(+1), at this charge or another, in which the host had rearranged further or another defect had formed. That state wasn't taken as a start.", "In Zn_In–F_i(+1) an atom has taken another's site.", "The search for starts, in HSE06 or r²SCAN, met a state well under its own lowest Zn_In–F_i(0), at this charge or another, in which the host had rearranged further or another defect had formed. That state wasn't taken as a start.", "When the search's Zn_In–F_i(+1), which is 0.46 eV above the lowest, was given an electron, it relaxed to a state 0.14 eV above the lowest Zn_In–F_i(0).", "In HSE06, DD-r²SCAN and HISS the carrier moves to other atoms on the way to the conduction band, and the curves follow it. Its first orbital might give a lower barrier.", "In HSE06, DD-r²SCAN and r²SCAN a curve has a hump between the minima, so the straight line is a poor path, and its barriers, phonon energies and cross-sections may be far off.", "In DD-r²SCAN, HISS and r²SCAN the carrier changes its orbital on the defect between the minima. The curves keep to one orbital, so barriers beyond that change are less sure.", "In HISS an atom moves by over 0.6 Å, so one straight vibration describes the change only roughly.", "In r²SCAN an atom ended over 0.25 Å from its start, so the values are for another structure than HSE06's."]}, "run_times": ["HSE06 relaxation and search for lower electronic states in our DFT code, 4 runs (161 atoms): 42 to 106 s each on one H100.", "HSE06 in our DFT code: both charges' relaxations, the points of both curves, and the searches for lower electronic states (161 atoms): 395 s on one H100.", "HSE06 relaxation of the perfect supercell, and band edges in the primitive cell, in our DFT code (160 atoms): 18 s on one H200.", "HSE06 electron–phonon couplings with the band edges in our DFT code (161 atoms): 292 s on one H100.", "DD-r²SCAN in our DFT code: both charges' relaxations, the points of both curves, and the searches for lower electronic states (161 atoms): 714 s on one H100.", "DD-r²SCAN relaxation of the perfect supercell, and band edges in the primitive cell, in our DFT code (160 atoms): 16 s on one H100.", "HISS in our DFT code: both charges' relaxations, the points of both curves, and the searches for lower electronic states (161 atoms): 635 s on one H100.", "HISS relaxation of the perfect supercell, and band edges in the primitive cell, in our DFT code (160 atoms): 38 s on one H200.", "r²SCAN in our DFT code: both charges' relaxations, the points of both curves, and the searches for lower electronic states (161 atoms): 2,361 s on 32 vCPUs (AMD EPYC 9755).", "r²SCAN relaxation of the perfect supercell, and band edges in the primitive cell, in our DFT code (160 atoms): 84 s on 32 vCPUs (Intel Xeon)."]}